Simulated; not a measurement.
{"formula": "Ti2O3", "space_group": "Cc", "property": "a calculation that gave no result", "of": {"calculation": "magnetocrystalline anisotropy", "settings": {"functional": "r2SCAN", "self-consistent": false}}, "method": {"name": "magnetocrystalline anisotropy, for the crystal as relaxed in r²SCAN+U (U = 1.4 eV on Ti)", "program": "dft"}, "notes": ["The remaining notes are on the crystal's structure and ground state.", "r²SCAN+U can choose the wrong magnetic order, or give one to a crystal that really has none.", "A U can give moments to a compound with one d electron that really has none, as it does the metal SrVO₃, and VO₂, whose ions really pair.", "With a U, an order of the d orbitals can distort a crystal far more than it really does."], "caution": "The crystal's structure or ground state is in some doubt; see the notes after the results.", "structure": {"cell": {"a": 5.238, "b": 9.109, "c": 9.579, "beta": 91.09}, "sites": [["Ti", "4a", 0, 0.0042, 0], ["Ti", "4a", 0.0028, 0.3293, 0.4614], ["Ti", "4a", 0.0046, 0.3311, 0.7489], ["Ti", "4a", 0.0049, 0.3396, 0.0358], ["O", "4a", 0.1455, 0.1756, 0.6084], ["O", "4a", 0.1616, 0.4732, 0.6145], ["O", "4a", 0.1863, 0.1662, 0.1052], ["O", "4a", 0.3203, 0.3491, 0.8908], ["O", "4a", 0.3528, 0.0146, 0.393], ["O", "4a", 0.3604, 0.3143, 0.3821]], "relaxed_in": "r²SCAN+U (U = 1.4 eV on Ti)", "starting_structure": "a calculated one from the Materials Project"}, "ground_state": {"method": "r²SCAN+U", "program": "dft", "energy_above_hull_meV_per_atom": 68, "magnetic_order": "antiferromagnetic", "kind_of_order_is_decided_in_this_method": false}, "notes_on_the_results": {"notes": ["The anisotropy is not settled, since second variation couldn't be solved, and self-consistent runs alone aren't made for an order of so low a symmetry. The finest k-mesh has 75 points, with a smearing of 0.05 eV.", "The remaining notes are on the crystal's structure and ground state.", "The crystal's relaxation began in space group P-31c with 20 atoms in the primitive cell, and didn't keep that symmetry.", "The crystal lies 68 meV per atom above another structure of this formula, one from OQMD in space group Immm.", "Another structure of this formula, one from the Materials Project in space group C2/c, lies 56 meV per atom below the crystal.", "The magnetic order is undecided, since the lowest states are too close to rank with confidence."]}, "run_times": {"this_calculation": ["r²SCAN single point with force-theorem magnetic anisotropy, stopped by an error (20 atoms, 75 k-points, spin-polarised): 2.6 min on 16 vCPUs (Intel Xeon).", "r²SCAN single point (20 atoms, 75 k-points, spin-polarised): 64 s on 16 vCPUs (Intel Xeon).", "pymatgen, Ewald sums of magnetic dipoles: 1 s on 4 vCPUs (AMD EPYC).", "Together these used 59 vCPU-minutes."]}}